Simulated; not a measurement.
{"formula": "ZnMnCr4Te8", "space_group": "F-43m", "property": "relaxed structure and formation energy", "method": {"name": "r²SCAN+rVV10", "program": "dft", "known_error": "On compounds with a large volume per atom in our tests, it missed measured formation enthalpies by 0.06 eV per atom and volumes by 1.7% on average. Its competing phases and elements may have used any of our builds. Put on one zero, their energies agreed within 0.13 meV per atom in nine of ten, but about one magnetic run in fifty ended in another state."}, "notes": ["A learned potential took the relaxation's first steps, and DFT finished it. No distortion of lower symmetry was looked for, except any that an order of spins or orbitals brings, so the crystal may be unstable against one.", "The values with spin–orbit coupling rest on a further run, with no atom moved and the spins started along c. All the others leave it out.", "The hull is built from a list of measured and predicted phases of these elements, in the same method. Most of those were relaxed by a learned potential and then loosely by DFT, which in a few left the potential's cell as it was.", "In our tests the cohesive energies of 22 transition metals missed by 0.4 eV per atom on average, and a compound carries its elements' errors in proportion.", "A label such as Te1 counts that element's sites, in the structure's order.", "Our list of phases has no other structure of this formula, so none was compared.", "r²SCAN+rVV10 can choose the wrong magnetic order, or give one to a crystal that really has none."], "caution": "Some of these results are doubtful; see the notes after them.", "values": {"formation_energy_eV_per_atom": -0.487, "energy_above_hull_meV_per_atom": 0, "cohesive_energy_eV_per_atom": 3.36, "band_gap_eV": 0.07, "gap_is_direct": false, "least_direct_gap_eV": 0.65, "density_g_per_cm3": 6.04, "volume_Å3_per_atom": 26.48, "magnetic_order": "ferromagnetic", "kind_of_order_is_decided_in_this_method": true, "net_moment_μB_per_formula_unit": 17.0, "formation_energy_with_spin_orbit_eV_per_atom": -0.479, "band_gap_with_spin_orbit_eV": 0.0, "dimensions_of_bonding": 3, "is_polar": false, "nearest_neighbours_Å": {"Zn–Te": 2.65, "Mn–Te": 2.67, "Cr–Te": 2.74}, "neighbours": {"Zn": "4 Te at 2.65 Å [ZnTe₄ tetrahedron]", "Mn": "4 Te at 2.67 Å [MnTe₄ tetrahedron]", "Cr": "6 Te (3 at 2.74 and 3 at 2.75 Å) [CrTe₆ octahedron, angles 85 to 95°]", "Te1": "1 Mn at 2.67 Å and 3 Cr at 2.74 Å", "Te2": "1 Zn at 2.65 Å and 3 Cr at 2.75 Å"}, "lowest_mixture_of_other_formulas": [{"formula": "Zn3MnCr8Te16", "space_group": "R3m", "share_of_atoms": 0.667, "formation_energy_eV_per_atom": -0.483, "structure_is_by_analogy": true}, {"formula": "MnCr2Te4", "space_group": "Fd-3m", "share_of_atoms": 0.333, "formation_energy_eV_per_atom": -0.494, "structure_is_by_analogy": true}], "energy_above_that_mixture_meV_per_atom": 0}, "structure": {"cell": {"a": 11.404}, "sites": [["Zn", "4a", 0, 0, 0], ["Mn", "4c", 0.25, 0.25, 0.25], ["Cr", "16e", 0.6251, 0.6251, 0.6251], ["Te", "16e", 0.3852, 0.3852, 0.3852], ["Te", "16e", 0.8658, 0.8658, 0.8658]], "relaxed_in": "r²SCAN+rVV10", "before_relaxation": {"source": "a guess, made by putting other elements into another crystal's structure, and relaxing or resizing it with learned potentials", "space_group": "F-43m", "cell": {"a": 11.472}, "sites": [["Zn", "4a", 0, 0, 0], ["Mn", "4c", 0.25, 0.25, 0.25], ["Cr", "16e", 0.6252, 0.6252, 0.6252], ["Te", "16e", 0.3852, 0.3852, 0.3852], ["Te", "16e", 0.8659, 0.8659, 0.8659]]}}, "notes_on_the_results": {"notes": ["Through its 4 Te, Zn shares corners with 12 Cr. Through its 4 Te, Mn shares corners with 12 Cr. Through its 6 Te, Cr shares edges with 6 Cr, and corners with 3 Zn and 3 Mn.", "The formation energy is relative to hcp Zn, antiferromagnetic δ-Mn (lower in r²SCAN+rVV10 than its usual form), antiferromagnetic bcc Cr and trigonal Te.", "The relaxed crystal is itself among the listed phases, one built by analogy with a form of ZnMnCr₄S₈.", "The gap depends on the magnetic order: on the k-points of the final runs in r²SCAN+rVV10, an order with opposed spins at +14.5 meV per Mn or Cr atom has a gap about 0.4 eV wider than the given order's.", "The band gap is indirect, from Γ to a point near k = (1, 0.14, 0.14). Both edges of the gap belong to the majority spin. The least direct gap within one spin lies at a point near k = (0.58, 0, 0). Here k is in the reciprocal axes of the conventional cell.", "With spin–orbit coupling it has no gap, as the valence and conduction bands, of both spins together, overlap by at least 0.12 eV.", "Calculated moments can open a gap as narrow as this crystal's in one that is really a metal, as r²SCAN's do in TaSe₂, though a real gap may also be wider."]}, "run_times": {"relaxation_and_ground_state": ["The learned potential PET-OMat, first guess at the structure, which DFT may not use (14 atoms): 7 s on 4 vCPUs (Intel Xeon).", "r²SCAN+rVV10 single point, 4 runs (14 atoms, spin-polarised): from 17 s (3×3×3 k-mesh) to 30 s (5×5×5 k-mesh, light settings) on 4 vCPUs (AMD EPYC), summing to 1.7 min.", "r²SCAN+rVV10 single point, 10 runs (spin-polarised): from 18 s to 34 s (both of those: 28 atoms, 64 k-points, light settings) on 16 vCPUs (AMD EPYC), summing to 4.0 min.", "r²SCAN+rVV10 relaxation, 2 runs (spin-polarised): 21 s (14 atoms, 5×5×5 k-mesh, 5 steps) and 32 s (28 atoms, 32 k-points, 4 steps) on 16 vCPUs (AMD EPYC).", "r²SCAN+rVV10 single point with band energies, 2 runs (14 atoms, 6×6×6 k-mesh, spin-polarised): 24 s (bands at 15 k-points) and 32 s (bands at 33 k-points) on 16 vCPUs (AMD EPYC).", "r²SCAN+rVV10 single point with band energies (14 atoms, 3×3×3 k-mesh, bands at 9 k-points, spin-polarised): 34 s on 4 vCPUs (AMD EPYC).", "r²SCAN+rVV10+SOC single point with band energies (14 atoms, 3×3×3 k-mesh, bands at 9 k-points): 80 s on 16 vCPUs (AMD EPYC).", "Together these used 2.1 vCPU-hours."]}}